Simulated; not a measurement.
{"formula": "Ni8Ir2Zn", "space_group": "C2/m", "property": "plasma frequency and Fermi velocity", "method": {"name": "r²SCAN", "program": "The DFT code and BoltzTraP2 26.3.1", "known_error": "In our tests on 28 metals, its plasma frequencies missed the measured ones by 13% in the median and were mostly too high, most of all in the magnets Fe and FeSn, at 1.7 and 2.6 times the measured."}, "notes": ["BoltzTraP2 interpolated the bands from 3724 irreducible k-points. The sums over the Fermi surface are at 300 K, without spin–orbit coupling. The plasma frequency is Drude's, unscreened. All electrons are taken to have one mean free path λ, which isn't calculated. Correlations that make electrons heavier are left out.", "These are the figures of the magnetic order that is given, and can change much with that order.", "The remaining notes are on the crystal's structure and ground state.", "r²SCAN can give a metal moments that are too large, or that the real one lacks, and can choose the wrong order."], "values": {"plasma_frequency_eV": 3.47, "rms_fermi_velocity_1e5_m_per_s": 2.31, "resistivity_times_mean_free_path_1e-16_ohm_m2": 12.1, "lowest_plasma_frequency_eV": 3.05, "highest_plasma_frequency_eV": 3.71, "resistivity_times_mean_free_path_along_best_axis_1e-16_ohm_m2": 10.1, "resistivity_times_mean_free_path_along_worst_axis_1e-16_ohm_m2": 15.7, "spin_polarisation_of_current_percent": 43}, "structure": {"cell": {"a": 12.881, "b": 3.594, "c": 5.677, "beta": 105.68}, "sites": [["Ni", "4i", 0.0875, 0, 0.4549], ["Ni", "4i", 0.1809, 0, 0.9137], ["Ni", "4i", 0.3663, 0, 0.8205], ["Ni", "4i", 0.4543, 0, 0.2759], ["Ir", "4i", 0.2743, 0, 0.3579], ["Zn", "2a", 0, 0, 0]], "relaxed_in": "r²SCAN", "starting_structure": "a calculated one from the Alexandria database"}, "ground_state": {"method": "r²SCAN", "program": "dft", "energy_above_hull_meV_per_atom": 19, "magnetic_order": "ferromagnetic"}, "notes_on_the_results": {"notes": ["The plasma frequency is 3.71 eV along b, 3.61 at 22° from [101] and 3.05 at 21° from [10−1], with a root mean square of 3.47.", "The resistivity times λ is 10.1 × 10⁻¹⁶ Ω m² along b, 11.6 at 27° from [101] and 15.7 at 17° from [10−1], with a harmonic mean of 12.1.", "The mean plasma frequency is 2.94 eV for the majority spin and 1.85 eV for the minority spin, which add in squares. In these sums the two spins have 0.21 and 0.79 states per eV and atom, with root-mean-square velocities of 4.26 and 1.38 × 10⁵ m/s. With one relaxation time, the current's spin polarisation is 43%, in favour of the majority spin."]}, "run_times": {"this_property": ["r²SCAN single point with band energies, 19 runs (11 atoms, 800 k-points, spin-polarised): from 23 s (bands at 373 k-points) to 2.1 min (bands at 372 k-points) on 16 vCPUs, summing to 18 min.", "BoltzTraP2, band interpolation and Boltzmann transport, 3 runs (11 atoms, 18 bands): from 8 s (168 irreducible k-points) to 15 s (1,217 irreducible k-points) on 4 vCPUs (Intel Xeon), summing to 34 s.", "BoltzTraP2, band interpolation and Boltzmann transport (11 atoms, 18 bands, 3,724 irreducible k-points): 50 s on 32 vCPUs (AMD EPYC).", "Together these used 5.2 vCPU-hours."]}}